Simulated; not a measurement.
{"formula": "Cs2Na2NpSe4", "space_group": "C2/m", "property": "band gap", "method": {"name": "HSE06, without phonons or spin–orbit coupling", "program": "dft", "known_error": "We have no test on such magnets, and in our tests on four magnetic dioxides of actinides HSE06 missed the measured gap by 0.3 eV on average."}, "notes": ["The least direct gap is taken within one spin.", "HSE06's band edges were sought on its k-mesh, at points where the ground state's bands lie at or near their edges, and where its own levels pointed to a narrower gap. So a place that symmetry doesn't fix is usually taken from those bands, and is only rough.", "HSE06 with spin–orbit coupling isn't set up here for magnets.", "Spin–orbit coupling, which is left out, splits a partly filled f shell, and may change this gap markedly.", "Coordinates of k are in the reciprocal axes of the conventional cell.", "The remaining notes are on the crystal's structure and ground state.", "A partly filled 5f shell has several states in r²SCAN, and a calculation can end in one that is up to 0.1 eV per atom above the lowest, with another gap and another ranking of the magnetic orders.", "The ground state's moments on neptunium are the spins alone, without the orbital moments that spin–orbit coupling brings. The real moments on neptunium, and their order, may be quite different, or they may vanish.", "r²SCAN puts the filled 5f levels of neptunium too high and the empty ones too low, so the real gap may be much wider than r²SCAN's.", "r²SCAN+rVV10 can choose the wrong magnetic order, or give one to a crystal that really has none."], "caution": "Some of these results are doubtful; see the notes after them.", "values": {"band_gap_eV": 2.01, "gap_type": "indirect", "valence_top_at": "zone-boundary point k = (1, 0, −0.5)", "conduction_bottom_at": "near k = (0.22, 0.49, 0.01)", "least_direct_gap_eV": 2.26, "least_direct_gap_at": "zone-boundary point k = (1, 0, 0)", "band_gap_with_spin_orbit_eV": null}, "structure": {"cell": {"a": 16.584, "b": 4.427, "c": 8.285, "beta": 110.33}, "sites": [["Cs", "4i", 0.1358, 0, 0.5606], ["Na", "4i", 0.3198, 0, 0.0288], ["Np", "2a", 0, 0, 0], ["Se", "4i", 0.1821, 0, 0.1689], ["Se", "4i", 0.4914, 0, 0.2235]], "relaxed_in": "r²SCAN+rVV10", "starting_structure": "a calculated one from the Alexandria database"}, "ground_state": {"method": "r²SCAN+rVV10", "program": "dft", "energy_above_hull_meV_per_atom": 54, "band_gap_eV": 0.76, "band_gap_with_spin_orbit_eV": 0.58, "magnetic_order": "ferromagnetic", "kind_of_order_is_decided_in_this_method": false}, "notes_on_the_results": {"notes": ["Both edges belong to the majority spin.", "HSE06's state is the lower of two that were found with the d or f orbitals filled differently, by 15 meV per atom.", "The remaining notes are on the crystal's structure and ground state.", "The magnetic order is undecided, since the lowest states are too close to rank with confidence.", "The gap depends on the order: in r²SCAN+rVV10 and on the same k-points, another state, with opposed spins and no net moment, has a gap that is 0.05 eV wider."]}, "run_times": {"this_property": ["HSE06 single point with band energies, 2 runs (9 atoms, 36 k-points, bands at 7 k-points, spin-polarised): 7.3 to 11 min each on 16 vCPUs (Intel Xeon).", "PBEsol+U single point, 2 runs (9 atoms, 12 k-points, spin-polarised): 9 s to 1.9 min each on 4 vCPUs (Intel Xeon).", "PBEsol+U search for the lowest filling of the orbitals (9 atoms, 12 k-points, spin-polarised, light settings): 2.4 min on 4 vCPUs (Intel Xeon).", "Together these used 5.2 vCPU-hours."]}}